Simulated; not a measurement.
{"formula": "K3Sb7O9S3", "space_group": "P6_3", "property": "refractive index and optical absorption", "method": {"name": "r²SCAN by independent particles, moved to HSE06's gap, without excitons, local fields, phonons or spin–orbit coupling", "program": "dft", "known_error": "In our tests on 54 crystals with direct gaps over 1.2 eV, it missed the refractive index measured below the gap by 3% on average, while Abbe numbers were about a quarter too high, and absorption near the edge was often only half the measured."}, "notes": ["If p, d or f levels of Sb form a band edge, spin–orbit coupling mixes them, which can brighten a weak or forbidden transition, though not one that parity forbids, and can shrink the spread between polarisations.", "The onsets share the error of HSE06's gap. In our tests on 150 semiconductors to which it gave 1 to 4 eV, HSE06 missed the measured gap by 0.3 eV on average, and was up to about 1 eV too narrow in ionic ones.", "Coordinates of k are in the reciprocal axes of the conventional cell.", "The remaining notes are on the crystal's structure and ground state.", "The gap in r²SCAN is typically 20 to 30% too narrow, by our tests."], "caution": "Some of these results are doubtful; see the notes after them.", "structure": {"cell": {"a": 14.455, "c": 5.636}, "sites": [["K", "6c", 0.1046, 0.2934, 0], ["Sb", "2b", "1/3", "2/3", 0.8864], ["Sb", "6c", 0.0184, 0.4012, 0.5047], ["Sb", "6c", 0.1625, 0.7182, 0.4957], ["O", "6c", 0.0604, 0.7048, 0.7516], ["O", "6c", 0.0622, 0.7113, 0.2496], ["O", "6c", 0.1249, 0.35, 0.512], ["S", "6c", 0.1659, 0.5343, 0.0634]], "relaxed_in": "r²SCAN", "starting_structure": "a calculated one from the Materials Project"}, "values": {"refractive_index_at_long_wavelengths": 2.19, "electronic_permittivity": 4.82, "refractive_index_at_589_nm": 2.38, "refractive_index_at_589_nm_by_polarisation": {"across c": 2.39, "along c": 2.35}, "birefringence_at_long_wavelengths": 0.026, "birefringence_at_589_nm": 0.042, "abbe_number": null, "onset_of_direct_absorption_at_1_per_μm_eV": 2.68, "onset_above_band_gap_eV": 0.14, "onset_of_direct_absorption_at_10_per_μm_eV": 2.81, "direct_absorption_at_589_nm_per_μm": 0, "efficiency_of_an_ideal_solar_cell_0.5_μm_thick_by_direct_absorption_percent": 8.5}, "ground_state": {"method": "r²SCAN", "program": "dft", "energy_above_hull_meV_per_atom": 3, "magnetic_order": "none"}, "notes_on_the_results": {"notes": ["Every transition is moved up by 0.43 eV, which makes the least direct gap 2.68 eV, as in HSE06. The band gap in HSE06 is 2.54 eV, and without phonons nothing is absorbed between the two.", "The transition across r²SCAN's least direct gap, at a point near k = (0, 0, 0.21), is weak: its Kane energy 2|p|²/m is 0.72 eV, as a mean over polarisations (1.1 across c and 0.00 along c). The first transition at that point whose mean Kane energy is 1 eV or more lies 0.60 eV higher.", "Some polarisation reaches 1 per μm at 2.68 eV, and at 2.83 eV all of them do, a spread of 0.15 eV. By axis, it is first reached at 2.68 eV across c and 2.83 eV along c.", "Up to 10 eV, the mean ε₂, smoothed by 0.1 eV, has a peak of 6.8 at 5.3 eV.", "The mean index rises by 0.2293 from 656 to 486 nm, for an Abbe number of 6.0, which doesn't count, since the crystal absorbs at or near those wavelengths.", "Sunlight (AM1.5G) offers 5.7 mA/cm² above the band gap of 2.54 eV, of which a film 500 nm thick on a mirror, with no reflection at its front, absorbs 4.1 by direct transitions. With only the radiative loss of a perfect absorber with that gap, a film's efficiency would be 8.5%.", "Spin–orbit coupling, which is left out, narrows the least direct gap by 0.05 eV, and may move the onsets by as much."]}, "run_times": {"this_property": ["HSE06 single point with band energies (44 atoms, 12 k-points, bands at 7 k-points): 2.1 min on 32 vCPUs (AMD EPYC).", "r²SCAN single point with independent-particle optics (44 atoms, 20 k-points, 392 bands, k·p interpolation between the k-points): 4.4 min on 4 vCPUs (AMD EPYC).", "r²SCAN single point with independent-particle optics (44 atoms, 20 k-points, 1 k-point for the optics, 74 empty bands): 56 s on 16 vCPUs (AMD EPYC).", "Together these used 1.7 vCPU-hours."]}}